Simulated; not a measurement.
{"formula": "Tl2AgBrCl2", "space_group": "Cmcm", "property": "Bader charges", "method": {"name": "r²SCAN+rVV10, with Bader's analysis of the density", "program": "our DFT code", "known_error": "In our tests on over 100 crystals, our DFT code's and VASP's mean charges of an element differed by 0.01 e in the median, and by about 0.3 e at most, in perchlorates, where our DFT code's match a calculation with all the electrons."}, "notes": ["A Bader charge is not an oxidation state: in a salt it's usually smaller, and in an alloy it also counts how the atoms share the space.", "Our own script averages the atoms' charges, and gives any maximum of the density on a bond between two like atoms of a non-metal or metalloid to those atoms.", "The values leave out spin–orbit coupling.", "The remaining notes are on the crystal's structure and ground state.", "r²SCAN+rVV10 puts Cu's and Ag's filled d levels too high, so such a compound's gap is typically 1 to 2 eV too narrow, and can close.", "With spin–orbit coupling a gap in r²SCAN+rVV10 is usually too narrow, so it needn't be nearer the real one than the gap without."], "values": {"mean_charges_e": {"Tl": 0.7, "Ag": 0.54, "Br": -0.58, "Cl": -0.68}, "mean_basin_volumes_Å3": {"Tl": 33.5, "Ag": 23.0, "Br": 35.8, "Cl": 30.4}}, "structure": {"cell": {"a": 12.001, "b": 10.416, "c": 6.028}, "sites": [["Tl", "8g", 0.1545, 0.1291, 0.25], ["Ag", "4c", 0, 0.6326, 0.25], ["Br", "4c", 0, 0.3788, 0.25], ["Cl", "8g", 0.1596, 0.8032, 0.25]], "relaxed_in": "r²SCAN+rVV10", "starting_structure": "a calculated one from the Alexandria database"}, "ground_state": {"method": "r²SCAN+rVV10", "program": "our DFT code", "energy_above_hull_meV_per_atom": 98, "magnetic_order": "none"}, "notes_on_the_results": {"notes": ["The remaining notes are on the crystal's structure and ground state.", "The crystal's relaxation began in space group Cmc2_1 with 12 atoms in the primitive cell, and ended within 0.03 Å of the higher symmetry of space group Cmcm."]}, "run_times": {"this_property": ["Our DFT code, r²SCAN+rVV10 single point with Bader charges (12 atoms, 90 k-points): 43 s on 4 vCPUs (Intel Xeon)."]}}